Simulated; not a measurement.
{"formula": "Si2ON2", "space_group": "Cmc2_1", "property": "a dopant's or impurity's charge states, levels and formation energy", "of": {"defect": "Ca on Si's site"}, "series": ["Guests on Si's site in Si2ON2 (Cmc2_1)", "Ca on Si's site in different crystals"], "results": {"r²SCAN": {"method": {"name": "r²SCAN supercell at one k-point, searched from several starting structures in PBEsol, corrected for its size, and set against HSE06's band edges, with the energies of the states that are stable or nearly so from a larger supercell of 160 atoms", "program": "VASP 6.6.1 for the supercells and the alignment of the band edges, and our DFT code for the host's permittivities, gap in HSE06 and competing phases, with our own scripts for the search, the relaxations and the size correction", "known_error": "As it's run here, against 16 measured levels of s and p elements on a site (12 in Si or Ge), this method was 0.09 eV off on average, or 7% of the gap (34% at worst), where guessing mid-gap is 31% off. That passed our mark. It gave no value for 2 more. The tests of the method as it's run here weren't blind: the calculation, and our rules for which values count, were refined after results on those cases had been seen, though nothing was fitted to them. Localised holes have come out as much as 0.8 eV too deep, which for Zn in Ga₂O₃ was 108% of the measured depth. Formation energies were checked only for 8 interstitial 3d metals in Si, and were 0.43 eV (16%) from measured ones on average, and mostly too low.", "formation_energies": "They are VASP's, all lowered by 0.18 eV, which is our DFT code's difference from it on single points at a charge of −2, each with its own elements. That is because VASP's PAW files here are lighter."}, "values": {"host_band_gap_in_HSE06_eV": 6.62, "stable_charges": null, "transition_levels": [{"charges": "0/-1", "above_valence_band_eV": null, "below_conduction_band_eV": null}, {"charges": "-1/-2", "rests_on": "the carrier's orbital in the distorted cell without it, which avoids self-interaction", "above_valence_band_eV": 2.9, "below_conduction_band_eV": 3.71, "kind": "hole localised at the defect"}], "formation_energy_with_fermi_level_at_valence_band_top_eV": {"0": null, "-1": 8.97, "-2": 11.87}, "formation_energy_with_fermi_level_in_mid_gap_eV": 5.26, "growth_for_these_energies": {"favours_the_defect": "most", "chemical_potentials_from_elements_at_0_K_eV": {"Ca": -3.19, "Si": -1.6}, "in_equilibrium_with": ["N₂ gas at 1000 K and 1 bar", "solid Si₃N₄ from the Materials Project", "solid CaSi₂O₂N₂ from the Materials Project"]}, "unpaired_electrons": {"-1": 1, "-2": 0}}, "bader_charges": {"method": "Bader's partition of r²SCAN's density in our DFT code, on VASP's structures and spins, in units of e. They are usually much smaller than formal charges.", "by_the_cell's_charge": {"+4": {"guest": 1.59, "atom_that_it_replaces": 3.26, "nearest_neighbours": [{"element": "O", "count": 4, "mean_charge": -1.65, "in_the_perfect_crystal": -1.7}, {"element": "N", "count": 3, "mean_charge": -2.03, "in_the_perfect_crystal": -2.41}]}, "+2": {"guest": 1.56, "atom_that_it_replaces": 3.26, "nearest_neighbours": [{"element": "O", "count": 3, "mean_charge": -1.65, "in_the_perfect_crystal": -1.7}, {"element": "N", "count": 2, "mean_charge": -2.4, "in_the_perfect_crystal": -2.41}]}, "−2": {"guest": 1.5, "atom_that_it_replaces": 3.26, "nearest_neighbours": [{"element": "O", "count": 1, "mean_charge": -1.61, "in_the_perfect_crystal": -1.7}, {"element": "N", "count": 3, "mean_charge": -2.35, "in_the_perfect_crystal": -2.41}]}}}, "second_code": {"method": "Our DFT code repeated the stable states in r²SCAN as single points on VASP's structures and spins, with its own PAW files and its own energies of the elements. It then searched each for a lower electronic state, with the spin free and the atoms held. The structures, the band edges, any change in a larger supercell and any hydrogen-like estimate are taken from the first calculation, so those aren't checked. For a localised carrier only the closed shell at its structure was repeated, since its energy is taken from that.", "levels_above_valence_band": {"(−1/−2)": {"VASP_eV": 2.9, "dft_eV": 2.86, "difference_as_percent_of_the_gap": -0.6}}, "formation_energy_from_the_elements_in_mid_gap": {"VASP_eV": 3.85, "dft_eV": 3.67, "difference_as_percent": -4.7}, "search_by_charge": {"+4": "It found no state more than 0.05 eV lower.", "+2": "It found no state more than 0.05 eV lower.", "−2": "It found no state more than 0.05 eV lower."}}}, "HSE06": {"method": {"name": "HSE06 supercell at one k-point, with the atoms relaxed from where r²SCAN left them after a search in PBEsol, and corrected for its size, with r²SCAN's changes of energy in a larger supercell of 160 atoms", "program": "Our DFT code, after the semilocal runs in VASP 6.6.1, with our own scripts for the search, the relaxations and the size correction", "known_error": "As it's run here, against 18 measured levels of s and p elements on a site (13 in Si or Ge), this method was 0.08 eV off on average, or 9% of the gap (36% at worst), and mostly too high, where guessing mid-gap is 32% off. That passed our mark. The tests of the method as it's run here weren't blind: the calculation, and our rules for which values count, were refined after results on those cases had been seen, though nothing was fitted to them. It usually binds a localised hole less deeply than the study in r²SCAN does."}, "values": {"host_band_gap_eV": 6.6, "stable_charges": null, "transition_levels": [{"charges": "+4/+2", "above_valence_band_eV": null, "below_conduction_band_eV": null}, {"charges": "+2/0", "above_valence_band_eV": null, "below_conduction_band_eV": null}, {"charges": "0/-1", "above_valence_band_eV": 1.49, "below_conduction_band_eV": 5.11}, {"charges": "-1/-2", "above_valence_band_eV": 2.28, "below_conduction_band_eV": 4.32}], "capture_of_a_carrier": {"charge_before": -1, "captures": "electron", "zero_phonon_line_eV": 4.32, "relaxation_energy_eV": 1.81, "mean_phonon_energy_meV": 73, "huang_rhys_factor": null, "classical_barrier_to_nonradiative_capture_eV": 0.87, "emission_peak_if_radiative_eV": 2.51, "emission_width_at_300_K_eV": 0.91}}}, "DD-RSH-CAM": {"method": {"name": "DD-RSH-CAM supercell at one k-point, with the atoms relaxed from where r²SCAN left them after a search in PBEsol, and from its own state with a further hole, and corrected for its size, with r²SCAN's changes of energy in a larger supercell of 160 atoms", "program": "Our DFT code, after the semilocal runs in VASP 6.6.1, with our own scripts for the search, the relaxations and the size correction", "known_error": "As it's run here, against 16 measured levels of s and p elements on a site (13 in Si or Ge), this method was 0.10 eV off on average, or 10% of the gap (42% at worst), and mostly too high, where guessing mid-gap is 31% off. That passed our mark. It gave no value for 2 more. The tests of the method as it's run here weren't blind: the calculation, and our rules for which values count, were refined after results on those cases had been seen, though nothing was fitted to them. Localised holes have come out over 1 eV too deep, which for Li in MgO is over 150% of the measured depth."}, "values": {"host_band_gap_eV": 8.13, "stable_charges": null, "transition_levels": [{"charges": "+4/+2", "above_valence_band_eV": null, "below_conduction_band_eV": null}, {"charges": "+2/+1", "above_valence_band_eV": 1.91, "below_conduction_band_eV": 6.22}, {"charges": "+1/0", "above_valence_band_eV": 2.15, "below_conduction_band_eV": 5.98}, {"charges": "0/-1", "above_valence_band_eV": 2.57, "below_conduction_band_eV": 5.56}, {"charges": "-1/-2", "above_valence_band_eV": 3.4, "below_conduction_band_eV": 4.73}], "capture_of_a_carrier": {"charge_before": -1, "captures": "electron", "zero_phonon_line_eV": 4.73, "relaxation_energy_eV": 1.77, "mean_phonon_energy_meV": 89, "huang_rhys_factor": null, "classical_barrier_to_nonradiative_capture_eV": 1.23, "emission_peak_if_radiative_eV": 2.96, "emission_width_at_300_K_eV": 0.97}}}}, "formation_energy_from_the_elements_in_mid_gap": {"about": "The guest comes from its element at 0 K, and any atom that it replaces returns to its own, so no compound limits their chemical potentials. The Fermi level is in the middle of HSE06's gap, and each method has its own lowest charge there. The elements have r²SCAN's structures and magnetic orders in each method, but for weak moments and moves worth under 0.05 eV, and any change that r²SCAN found in a larger supercell is added in each, unless the notes on HSE06 say otherwise. Unless it's noted otherwise, the r²SCAN and rev-vdW-DF2 values are VASP's, shifted by our DFT code's difference from it on single points in r²SCAN. The HSE06 value comes from the same code and supercells as its levels, with no dispersion forces. The rev-vdW-DF2 value comes from single points in VASP on r²SCAN's structures and spins, at each charge within 0.5 eV of the lowest in r²SCAN. HSE06's and rev-vdW-DF2's formation energies haven't been checked against measurements.", "r²SCAN": {"program": "VASP, shifted towards our DFT code", "charge": -2, "energy_eV": 3.67}, "HSE06": {"program": "our DFT code", "charge": -2, "energy_eV": 3.84, "by_charge_with_fermi_level_at_valence_band_top_eV": {"0": 6.67, "−1": 8.16, "−2": 10.43}}, "rev-vdW-DF2": {"program": "VASP, shifted towards our DFT code", "charge": -2, "energy_eV": 3.06}, "agreement": {"on_the_sign": "they agree", "spread_eV": 0.78, "spread_as_percent_of_the_mean_size": 22}}, "explaining_quantities": {"about": "These are for the first supercell, and the charges that came out stable, except those whose energy is only an estimate. Each functional relaxes from the last one's structure, and stops once it's predicted to gain under 8 meV more (16 in r²SCAN, after its first step), so distances may be a few hundredths of an Å off its own minimum, or still the last one's. One k-point can split bonds that should be equal, by as much as 6% for a soft centre in a narrow gap, and so a splitting of that size doesn't show a real distortion. A guest's move off its site may be false too. Orbitals are Kohn–Sham ones at the supercell's one k-point, which misses the band edges, and count from that functional's own valence-band top with no correction for the cell's charge, so they aren't transition levels. The nearest atoms needn't all be bonded.", "host_band_edges_on_r²SCAN's_structure_with_the_mean_potentials_aligned": {"r²SCAN": {"valence_band_top_eV": 0.0, "conduction_band_bottom_eV": 5.63}, "HSE06": {"valence_band_top_eV": -0.72, "conduction_band_bottom_eV": 5.9}}, "host_static_permittivity_in_r²SCAN_principal_values": [5.4, 6.1, 6.5], "r²SCAN": {"moments_and_shares": "within VASP's atomic spheres", "nearest_atoms_of_the_replaced_atom_Å": {"O": [1.62], "N": [1.72, 1.72, 1.73]}, "by_charge": {"+4": {"is_settled": false, "nearest_atoms_Å": {"O": [2.28, 2.4, 2.44, 2.49], "N": [2.47, 2.76, 2.8, 2.85]}, "guest_off_its_site_Å": 2.91, "largest_move_of_a_host_atom_Å": 1.93, "the_cell's_moment_μB": 0, "highest_filled_orbital": {"eV": 0.23, "percent_on_the_guest": 1}, "lowest_empty_orbital": {"eV": 2.35, "percent_on_the_guest": 2}}, "+2": {"is_settled": false, "nearest_atoms_Å": {"O": [2.1, 2.42, 2.53], "N": [2.52, 2.53]}, "guest_off_its_site_Å": 3.03, "largest_move_of_a_host_atom_Å": 1.77, "the_cell's_moment_μB": 0, "highest_filled_orbital": {"eV": 0.21, "percent_on_the_guest": 0}, "lowest_empty_orbital": {"eV": 2.57, "percent_on_the_guest": 1}}, "-1": {"is_settled": false, "nearest_atoms_Å": {"O": [2.06], "N": [2.19, 2.26, 2.64]}, "guest_off_its_site_Å": 1.0, "largest_move_of_a_host_atom_Å": 0.9, "percent_of_the_trapped_carrier_on_the_guest": 1}, "-2": {"is_settled": false, "nearest_atoms_Å": {"O": [2.08], "N": [2.16, 2.22, 2.25]}, "guest_off_its_site_Å": 0.44, "largest_move_of_a_host_atom_Å": 0.95, "the_cell's_moment_μB": 0, "highest_filled_orbital": {"eV": 0.71, "percent_on_the_guest": 4}, "lowest_empty_orbital": {"eV": 6.2, "percent_on_the_guest": 2}}}}, "HSE06": {"moments_and_shares": "Hirshfeld's and Voronoi's, in our DFT code", "nearest_atoms_of_the_replaced_atom_Å": {"O": [1.62], "N": [1.72, 1.72, 1.73]}, "by_charge": {"+4": {"is_settled": false, "nearest_atoms_Å": {"O": [2.26, 2.4, 2.42, 2.51], "N": [2.46, 2.76, 2.82]}, "guest_off_its_site_Å": 2.9, "largest_move_of_a_host_atom_Å": 1.94, "the_cell's_moment_μB": 0, "highest_filled_orbital": {"eV": 0.14, "percent_on_the_guest": 1}, "lowest_empty_orbital": {"eV": 3.56, "percent_on_the_guest": 2}}, "+2": {"is_settled": false, "nearest_atoms_Å": {"O": [2.07, 2.42, 2.53], "N": [2.52, 2.53]}, "guest_off_its_site_Å": 3.02, "largest_move_of_a_host_atom_Å": 1.79, "the_cell's_moment_μB": 0, "highest_filled_orbital": {"eV": 0.26, "percent_on_the_guest": 0}, "lowest_empty_orbital": {"eV": 3.74, "percent_on_the_guest": 1}}, "0": {"is_settled": false, "nearest_atoms_Å": {"O": [2.06, 2.47], "N": [2.27, 2.51]}, "guest_off_its_site_Å": 1.98, "largest_move_of_a_host_atom_Å": 0.58, "the_cell's_moment_μB": 2, "moment_on_the_guest_μB": 0.01, "highest_filled_orbital": {"eV": 0.46, "percent_on_the_guest": 1}, "lowest_empty_orbital": {"eV": 2.23, "percent_on_the_guest": 0}}, "-1": {"is_settled": false, "nearest_atoms_Å": {"O": [2.05], "N": [2.25, 2.41, 2.48]}, "guest_off_its_site_Å": 1.81, "largest_move_of_a_host_atom_Å": 0.65, "the_cell's_moment_μB": 1, "moment_on_the_guest_μB": 0.0, "highest_filled_orbital": {"eV": 0.88, "percent_on_the_guest": 1}, "lowest_empty_orbital": {"eV": 2.92, "percent_on_the_guest": 0}}, "-2": {"is_settled": false, "nearest_atoms_Å": {"O": [2.05], "N": [2.15, 2.19, 2.23]}, "guest_off_its_site_Å": 0.44, "largest_move_of_a_host_atom_Å": 0.92, "the_cell's_moment_μB": 0, "highest_filled_orbital": {"eV": 0.63, "percent_on_the_guest": 2}, "lowest_empty_orbital": {"eV": 7.16, "percent_on_the_guest": 2}}}}, "DD-RSH-CAM": {"moments_and_shares": "Hirshfeld's and Voronoi's, in our DFT code", "nearest_atoms_of_the_replaced_atom_Å": {"O": [1.61], "N": [1.72, 1.72, 1.73]}, "by_charge": {"+4": {"is_settled": false, "nearest_atoms_Å": {"O": [2.25, 2.42, 2.44, 2.55], "N": [2.48, 2.78]}, "guest_off_its_site_Å": 2.92, "largest_move_of_a_host_atom_Å": 1.94, "the_cell's_moment_μB": 0, "highest_filled_orbital": {"eV": 0.06, "percent_on_the_guest": 0}, "lowest_empty_orbital": {"eV": 5.49, "percent_on_the_guest": 2}}, "+2": {"is_settled": false, "nearest_atoms_Å": {"O": [2.08, 2.43, 2.55], "N": [2.54, 2.54]}, "guest_off_its_site_Å": 3.03, "largest_move_of_a_host_atom_Å": 1.81, "the_cell's_moment_μB": 0, "highest_filled_orbital": {"eV": 0.38, "percent_on_the_guest": 0}, "lowest_empty_orbital": {"eV": 5.71, "percent_on_the_guest": 1}}, "+1": {"is_settled": false, "nearest_atoms_Å": {"O": [2.09, 2.34], "N": [2.37, 2.53]}, "guest_off_its_site_Å": 2.57, "largest_move_of_a_host_atom_Å": 0.38, "the_cell's_moment_μB": 3, "moment_on_the_guest_μB": 0.02, "highest_filled_orbital": {"eV": 0.11, "percent_on_the_guest": 1}, "lowest_empty_orbital": {"eV": 4.28, "percent_on_the_guest": 2}}, "0": {"is_settled": false, "nearest_atoms_Å": {"O": [2.06, 2.52], "N": [2.27, 2.48]}, "guest_off_its_site_Å": 1.99, "largest_move_of_a_host_atom_Å": 0.56, "the_cell's_moment_μB": 2, "moment_on_the_guest_μB": 0.01, "highest_filled_orbital": {"eV": 0.5, "percent_on_the_guest": 1}, "lowest_empty_orbital": {"eV": 4.39, "percent_on_the_guest": 1}}, "-1": {"is_settled": false, "nearest_atoms_Å": {"O": [2.03], "N": [2.18, 2.22, 2.6]}, "guest_off_its_site_Å": 0.93, "largest_move_of_a_host_atom_Å": 0.88, "the_cell's_moment_μB": 1, "moment_on_the_guest_μB": 0.01, "highest_filled_orbital": {"eV": 0.65, "percent_on_the_guest": 1}, "lowest_empty_orbital": {"eV": 4.56, "percent_on_the_guest": 1}}, "-2": {"is_settled": false, "nearest_atoms_Å": {"O": [2.03], "N": [2.15, 2.18, 2.23]}, "guest_off_its_site_Å": 0.42, "largest_move_of_a_host_atom_Å": 0.91, "the_cell's_moment_μB": 0, "highest_filled_orbital": {"eV": 0.65, "percent_on_the_guest": 1}, "lowest_empty_orbital": {"eV": 8.73, "percent_on_the_guest": 2}}}}}, "structure": {"host": {"relaxed_in": "r²SCAN", "relaxed_by": "our DFT code", "cell": {"a": 8.885, "b": 5.501, "c": 4.856}, "sites": [["Si", "8b", 0.1768, 0.1507, 0], ["O", "4a", 0, 0.2111, 0.0515], ["N", "8b", 0.2182, 0.1241, 0.6551]], "starting_structure": "a measured one from the Crystallography Open Database"}, "defect_in_r²SCAN": {"supercell_vectors_Å": [[8.885, -5.501, 0.0], [-8.885, -5.501, 0.0], [0.0, -5.501, -9.712]], "the_16_nearest_atoms_from_the_guest_by_charge_Å": {"+4, not settled": [["O", -0.07, 2.28, 0.02], ["O", -0.19, 0.31, -2.37], ["O", -0.05, 0.63, 2.35], ["N", -2.17, 0.95, 0.71], ["O", -0.15, -2.48, 0.17], ["N", 2.25, 1.38, 0.82], ["N", 2.24, -1.49, 0.76], ["N", 2.32, -0.29, -1.63], ["Si", 2.92, -0.09, -0.04], ["Si", -1.64, 2.45, -0.09], ["Si", -1.73, 0.89, 2.37], ["Si", 1.51, 1.12, 2.47], ["Si", -3.11, -0.28, -0.02], ["N", -2.69, -0.41, -1.7], ["Si", 1.3, 0.15, -2.94], ["Si", -1.81, 0.83, -2.53]], "+2, not settled": [["O", -0.03, -2.1, 0.11], ["O", 0.08, 0.94, -2.22], ["N", 2.06, 1.29, 0.66], ["O", 0.05, 0.89, 2.36], ["N", -1.95, 1.46, 0.67], ["N", -2.51, -1.23, 0.68], ["Si", -1.55, -2.51, -0.09], ["N", -2.43, 0.12, -1.71], ["Si", -2.98, 0.25, -0.06], ["O", 0.11, 3.05, 0.21], ["Si", 3.1, 0.22, -0.18], ["Si", -1.56, 1.33, 2.36], ["N", 2.58, 0.09, -1.79], ["Si", 1.67, 1.21, 2.37], ["N", 2.75, -1.44, 0.45], ["Si", -1.52, 1.33, -2.53]], "-1, not settled": [["O", -1.49, -0.04, 1.43], ["N", 1.37, -0.92, -1.44], ["N", 1.76, 0.65, 1.26], ["N", 0.77, -2.23, 1.19], ["N", 1.45, 1.87, -1.19], ["Si", 1.98, 2.09, 0.48], ["Si", 2.06, 0.42, -2.03], ["Si", -2.81, -0.53, 0.71], ["O", -0.87, -2.38, -1.63], ["Si", 0.72, -2.29, -2.01], ["N", -2.88, -0.68, -1.05], ["O", -1.01, 2.81, -1.69], ["Si", 1.97, 0.47, 2.87], ["N", 1.0, 3.33, 1.22], ["Si", 0.54, -2.24, 2.9], ["Si", 0.58, 3.14, -1.95]], "-2, not settled": [["O", -1.81, 0.66, 0.76], ["N", 0.87, -0.51, -1.91], ["N", 1.76, 1.04, 0.87], ["N", 0.43, -2.05, 0.83], ["N", 1.26, 2.26, -1.61], ["Si", 1.79, 2.47, 0.06], ["Si", -3.06, -0.11, 0.2], ["Si", 1.72, 0.77, -2.43], ["Si", 0.39, -1.97, -2.43], ["Si", 0.29, -1.96, 2.46], ["Si", 1.79, 0.79, 2.49], ["O", -1.21, -2.2, -2.14], ["N", 0.78, -0.45, 3.2], ["Si", 1.5, -3.04, 0.06], ["N", -3.2, -0.37, -1.53], ["N", -3.16, -1.72, 0.87]]}}}, "notes": {"on all the methods": ["Charges from +4 to −2 were calculated, in a supercell of 80 atoms whose images lie 10.4 Å apart. There, at one mean-value k-point, away from Γ, VASP relaxed 155 defect structures with PBEsol, and then, with r²SCAN, the best at each charge that the defect held. A relaxation stops, often at its first step in the second functional, once it is predicted to gain under 4 meV more in the first or 8 meV in the second (16 after its first step), and that gain is counted. One that runs out of steps may have up to 50 meV left. The size correction (after Kumagai and Oba) uses a static permittivity of 5.4 to 6.5 by axis. Of the structures in PBEsol, 76 began from random distortions, at charges of +4, +3, +2, +1, 0, −1 and −2, and eleven of these came to no usable end. Where PBEsol left other forms near the best there, the lowest few were relaxed in r²SCAN too. Last, twelve in PBEsol began from the best structure of a nearby charge. That stage found no clearly lower state that is counted. Since the first supercell's size can decide between close structures, one more of them, at a charge of −2, was relaxed in r²SCAN in a larger one too. No clearly lower state came of that.", "Only the nearest neighbours are listed, so longer bonds may be left out.", "Every value leaves out spin–orbit coupling, which in r²SCAN hardly changes the host's gap.", "The host was relaxed with its symmetry kept. On a coarser k-mesh that both codes took, VASP's gap with the supercell's PAW files differs from our DFT code's in HSE06 by +0.005 eV (+0.1%), and in DD-RSH-CAM by +0.015 eV (+0.2%).", "DD-RSH-CAM's share of exact exchange comes from the electronic permittivity in r²SCAN, and wasn't made self-consistent. Fitted to the screening in the random-phase approximation on r²SCAN's bands, its inverse range is 1.41 Å⁻¹.", "The search can still miss a lower structure. In 91 settled defects of a random sample, twelve further random starting structures at each charge that they held lowered the least energy at some Fermi level by over 0.1 eV in 11, in r²SCAN's first supercell. The median of those falls was 0.4 eV (17% of the gap), and the largest 1.9 eV. Counting unstable charges too, 27 of 424 states fell by over 0.1 eV. This record's values include no such further random structures.", "To scale any error here, 0.1 eV is 1.5% of this crystal's gap in HSE06. The tests and other runs of ours that the methods' notes cite mostly used earlier builds of the programs."], "on r²SCAN": ["Aligned by the mean electrostatic potential, HSE06's valence-band top lies 0.72 eV below r²SCAN's, and its conduction-band bottom 0.27 eV above r²SCAN's, whose gap is 5.63 eV with the supercell's settings. Unless it is said below, a deep level stays put while those edges move, so its depth changes by that edge's shift.", "With r²SCAN, VASP also relaxed the states that are stable or nearly so in a larger supercell, of 160 atoms whose images lie 13.2 Å apart, and corrected them likewise. That changed their energies by +0.04 eV at +4, +0.11 eV at +2, −0.26 eV at −1 with the hole trapped and −0.22 eV at −2. The results include those changes, while the structures are the first cell's. Any other charge takes the change of the nearest one that was repeated without a trapped carrier. Counting from the valence-band top, the first cell alone gave (+4/+2) unsettled at 0.17 eV; (+2/−1) unsettled at 1.32 eV; (−1/−2) at 2.86 eV. A still larger cell might move the formation energy by up to as much again, either way.", "At the level (−1/−2) the hole is localised on a single N (one with 1 Ca and 2 Si neighbours). Its energy is taken from the orbital that it empties, in the distorted cell with that orbital filled, since r²SCAN would spread it out, and moves with the valence-band top from r²SCAN to HSE06.", "At a charge of +2, it has 3 O at 2.10 to 2.53 Å and 2 N at 2.52 Å, where Si had 1 O at 1.62 Å and 3 N at 1.72 Å (of which 3 N are now 3.14 to 3.83 Å away), and lies 3.0 Å off the site, and one N atom has moved 1.8 Å off its site, and two N have formed a bond of 1.31 Å. At a charge of +4, it has 4 O at 2.28 to 2.49 Å and 3 N at 2.47 to 2.80 Å, where Si had 1 O at 1.62 Å and 3 N at 1.72 Å (of which 2 N are now 3.45 to 4.44 Å away), and lies 2.9 Å off the site, and one N atom has moved 1.9 Å off its site, and two N have formed a bond of 1.30 Å. At a charge of −1 the defect has the localised hole. 77% of its orbital is on one N. The N's 2 bonds to Si, of 1.64 Å, lengthen by 0.08 Å, and its bond to Ca, of 2.25 Å, lengthens by 0.39 Å.", "That relaxation includes its change of +0.37 eV from the first supercell to the larger one in r²SCAN. Of the first supercell's 1.18 eV, 0.32 eV is the correction for the cell's size, mostly for the ions' polarisation beyond it. The motion and its forces are only those within the cell. By the forces that set off that motion, the phonons' mean energy is 85 meV. That makes the band 0.86 eV wide at half its height in the cold, and 0.89 eV at 300 K. The two states' parabolas cross 0.75 eV up, which is the classical barrier to capture without light. Any error in HSE06's gap passes into these energies. Stiff modes rule the phonons' mean energy, and far softer ones the atoms' motion, so that Huang–Rhys factor can't be trusted. The electron is taken from its band's edge, though by this method it first traps itself in this crystal, by perhaps 0.17 eV, which would lower the zero-phonon line by as much. In our tests of an earlier version of this method in GaN, emission peaks were 0.15 to 0.9 eV too low, or 4 to 26% of its gap.", "These further numbers aren't settled. States at a charge of +3, +1 and 0 aren't counted, since this method can't put a further, loosely held hole on the same footing as the trapped first one. If they are counted, then by r²SCAN's own states, at +4, +3, +2, +1, 0, −1 and −2, without the trapped one, the metastable (+4/+3) lies 0.46 eV above the valence-band top, (+2/0) lies 1.13 eV above the valence-band top, the metastable (+2/+1) lies 1.60 eV above the valence-band top and (0/−1) lies 1.72 eV above the valence-band top.", "By this method a hole also traps itself in the perfect crystal, by 0.26 eV, so no more than the rest of its depth binds it to the defect. Whether a charge more positive than 0 is stable isn't known, since that turns on an energy that this method can't give.", "These numbers aren't settled, and are only for information. The charges that came out stable are +4, +2, −1 and −2. With the Fermi level at the valence-band top, the formation energy came out at 4.96 eV at a charge of +4, 5.38 eV at +2 and 8.72 eV or less at 0. A bound isn't a run's energy, but that of the next charge with a weakly bound carrier added. Counted from the valence-band top, the runs put the level (+4/+2) at 0.21 eV and the level (+2/−1) at 1.20 eV.", "N₂ and O₂ are taken as no richer than at 1000 K and 1 bar, and all else is at 0 K. With the Fermi level less than 0.68 eV below the conduction-band bottom its energy is below zero, so it would form until it had pushed the Fermi level back.", "The supercell's shape and volume were held, and the strain around this Ca reaches its images, so the formation energies may be too high or too low.", "HSE06 often makes so wide a gap too narrow, by a few tenths of an eV or, in the widest, by over 2 eV, so levels may lie further from one edge or both than is given, and one just inside the true gap may be missed. The edges' error also passes into the formation energies of charged states, and of those with a shallow or localised carrier.", "The chemical potentials rest on energies at 0 K in r²SCAN, by our DFT code, of the elements, the host and any competing phases, each relaxed within its symmetry and searched for lower magnetic states in small cells. Those phases were picked from lists of known and predicted crystals by earlier calculations and learned potentials' estimates, so one may have been missed. Unmeasured cells that seem to be only the host with a little of the guest weren't counted.", "Between the charges +4 and +2 this Ca's Bader charge changes by only 0.03 e, so the carriers that make that difference probably lie mostly on the host's atoms.", "Between the charges +2 and −2 this Ca's Bader charge changes by only 0.06 e, so the carriers that make that difference probably lie mostly on the host's atoms.", "At a charge of +2 and +4 it has moved so far that it is really an interstitial beside a vacancy.", "This Ca has no valence electron left to give once the defect's charge is −2, so at +2 and +4 the further holes are on the host's atoms."], "on HSE06": ["Our DFT code then relaxed the perfect cell and eight of the defect's structures in HSE06, on the same lattice. The perfect cell's atoms hardly moved. The valence-band top and the gap of 6.60 eV are HSE06's by our DFT code for the crystal's own cell, whose atoms were relaxed likewise, but on a k-mesh and with its symmetry kept. That narrowed the gap by 0.02 eV.", "At each structure's end our DFT code searched for a lower electronic state, with the net spin free. The atoms were held in that search, so it can miss a state that is lower only once they have moved. For the states that count it found none more than 0.03 eV lower.", "With r²SCAN, VASP also relaxed the states that are stable or nearly so in a larger supercell, of 160 atoms whose images lie 13.2 Å apart, and corrected them likewise. That changed their energies by +0.04 eV at +4, +0.11 eV at +2, −0.26 eV at −1 and −0.22 eV at −2. HSE06 wasn't run in that cell, and its energies at those charges are given the same changes. Any other charge takes the change of the nearest one that was repeated without a trapped carrier. Where its own hole is spread and not trapped, that state takes the change of the one without it.", "As the Fermi level rises through the gap, the defect's charge seems to go from +4 to +2, then 0, then −1, then −2. (+4/+2) isn't settled: at a charge of +3, its electron might trap itself in so polar a crystal, and no distortion that would trap it was calculated. Whatever that state's energy, the charges +4 and +2 cross 0.21 eV above the valence-band top and 6.39 eV below the conduction-band bottom. The charge of +2 may not be stable at all, since the state at a charge of +3 may lie lower. (+2/0) isn't settled: at a charge of +1, its electron might trap itself in so polar a crystal, and no distortion that would trap it was calculated. Whatever that state's energy, the charges +2 and 0 cross 1.31 eV above the valence-band top and 5.29 eV below the conduction-band bottom. The charge of 0 may not be stable at all, since the state at a charge of +1 may lie lower. (0/−1) lies 1.49 eV above the valence-band top and 5.11 eV below the conduction-band bottom. (−1/−2) lies 2.28 eV above the valence-band top and 4.32 eV below the conduction-band bottom.", "Counting from the valence-band top, the study from r²SCAN's energies, in HSE06's gap of 6.62 eV on r²SCAN's structure, has (+4/+2) unsettled at 0.21 eV; (+2/−1) unsettled at 1.19 eV; (−1/−2) at 2.90 eV. That study's energy at a charge of −1 isn't plain r²SCAN's, whose self-interaction tends to spread a carrier. The trapped hole's energy is taken from its orbital, as calculated in the same structure without that carrier. Not all of that study's levels are settled.", "At a charge of −2, it has 1 O at 2.05 Å and 3 N at 2.15 to 2.23 Å, where Si had 1 O at 1.62 Å and 3 N at 1.72 Å, and lies 0.4 Å off the site, and one O atom has moved 0.9 Å away from the defect's site. At a charge of −1, with one unpaired electron and 70% of the atoms' spin on one N, it has 1 O at 2.05 Å and 3 N at 2.25 to 2.48 Å, where Si had 1 O at 1.62 Å and 3 N at 1.72 Å (of which 1 N is now 3.58 Å away), and lies 1.8 Å off the site. At a charge of 0, with two unpaired electrons and 70% of the atoms' spin on two N, it has 2 O at 2.06 to 2.47 Å and 2 N at 2.27 to 2.51 Å, where Si had 1 O at 1.62 Å and 3 N at 1.72 Å (of which 2 N are now 2.58 to 3.73 Å away), and lies 2.0 Å off the site. At a charge of +2, it has 2 O at 2.07 to 2.42 Å and 2 N at 2.52 Å, where Si had 1 O at 1.62 Å and 3 N at 1.72 Å (of which 3 N are now 3.14 to 3.81 Å away), and lies 3.0 Å off the site, and one N atom has moved 1.8 Å off its site, and two N have formed a bond of 1.30 Å. At a charge of +4, it has 4 O at 2.26 to 2.51 Å and 2 N at 2.46 to 2.76 Å, where Si had 1 O at 1.62 Å and 3 N at 1.72 Å (of which 2 N are now 3.45 to 4.42 Å away), and lies 2.9 Å off the site, and one N atom has moved 1.9 Å off its site, and two N have formed a bond of 1.29 Å.", "The defect's own relaxation in HSE06 gained 0.04 eV at +4, 0.02 eV at +2, 0.11 eV at 0, 0.03 eV at −1 and 0.03 eV at −2. With self-interaction taken out, the study in r²SCAN traps a hole 2.90 eV from the valence-band top, at a charge of −1. Methods can differ by half an eV or more on such a carrier, even on one structure.", "At a charge of −1 the defect can capture an electron from the conduction-band bottom, which frees 4.32 eV. The atoms then move, by 10.1 amu^½ Å in mass-weighted distance, and give 1.81 eV to phonons, so the emission peaks at 2.51 eV. Of that relaxation, 0.37 eV is the correction for the cell's size, mostly for the ions' polarisation beyond it. The motion and its forces are only those within the cell. By the forces that set off that motion, the phonons' mean energy is 73 meV. That makes the band 0.86 eV wide at half its height in the cold, and 0.91 eV at 300 K. The two states' parabolas cross 0.87 eV up, which is the classical barrier to capture without light. Any error in HSE06's gap passes into these energies. Stiff modes rule the phonons' mean energy, and far softer ones the atoms' motion, so that Huang–Rhys factor can't be trusted. This hybrid's light, as it's calculated here, wasn't checked against measurement.", "These further numbers aren't settled. States at a charge of +3 and +1 aren't counted, since a carrier is held only weakly or loosely, and a distortion that wasn't calculated might trap it. If they are counted, then by HSE06's own states, at +4, +3, +2, +1, 0, −1 and −2, the metastable (+4/+3) lies 0.60 eV above the valence-band top, the metastable (+2/+1) lies 2.14 eV above the valence-band top, the uncounted state at a charge of +1 misses being stable by 0.83 eV and the uncounted state at a charge of +3 misses being stable by 0.39 eV.", "HSE06 often makes so wide a gap too narrow, by a few tenths of an eV or, in the widest, by over 2 eV, so levels may lie further from one edge or both than is given, and one just inside the true gap may be missed.", "The search can miss holes that are trapped on separate anions, and the hybrid was given a further start for them only where its notes say so, on one choice of atoms. So a state with several holes may lie lower than any here, by some tenths of an eV or more, which would move or add levels on the valence band's side.", "At a charge of 0, +2 and +4 it has moved so far that it is really an interstitial beside a vacancy.", "This Ca has no valence electron left to give once the defect's charge is −2, so at +2 and +4 the further holes are on the host's atoms."], "on DD-RSH-CAM": ["Our DFT code then relaxed the perfect cell and nine of the defect's structures in DD-RSH-CAM, on the same lattice. The perfect cell's atoms moved by up to 0.09 Å, which gained 0.27 eV, and the defect's structures were given the same moves beforehand. The valence-band top and the gap of 8.13 eV are DD-RSH-CAM's by our DFT code for the crystal's own cell, whose atoms were relaxed likewise, but on a k-mesh and with its symmetry kept. That narrowed the gap by 0.09 eV. DD-RSH-CAM's share of exact exchange falls from 100% at short range to 31% at long range, which is the inverse of the crystal's electronic permittivity, and is half way between at 0.3 Å.", "At each structure's end our DFT code searched for a lower electronic state, with the net spin free. The atoms were held in that search, so it can miss a state that is lower only once they have moved. For the states that count it found none more than 0.03 eV lower.", "At a charge of +1 the defect was also relaxed from this hybrid's state at a charge of 0, with a further hole put on another N nearby, which gave the state that counts, whose gain on relaxing is from there. It takes the larger supercell's change at 0, whatever is said of its own charge.", "With r²SCAN, VASP also relaxed the states that are stable or nearly so in a larger supercell, of 160 atoms whose images lie 13.2 Å apart, and corrected them likewise. That changed their energies by +0.04 eV at +4, +0.11 eV at +2, −0.26 eV at −1 and −0.22 eV at −2. DD-RSH-CAM wasn't run in that cell, and its energies at those charges are given the same changes. Any other charge takes the change of the nearest one that was repeated without a trapped carrier. Where its own hole is spread and not trapped, that state takes the change of the one without it.", "As the Fermi level rises through the gap, the defect's charge seems to go from +4 to +2, then +1, then 0, then −1, then −2. (+4/+2) isn't settled: at a charge of +3, its electron might trap itself in so polar a crystal, and no distortion that would trap it was calculated. Whatever that state's energy, the charges +4 and +2 cross 1.21 eV above the valence-band top and 6.92 eV below the conduction-band bottom. The charge of +2 may not be stable at all, since the state at a charge of +3 may lie lower. (+2/+1) lies 1.91 eV above the valence-band top and 6.22 eV below the conduction-band bottom. (+1/0) lies 2.15 eV above the valence-band top and 5.98 eV below the conduction-band bottom. (0/−1) lies 2.57 eV above the valence-band top and 5.56 eV below the conduction-band bottom. (−1/−2) lies 3.40 eV above the valence-band top and 4.73 eV below the conduction-band bottom.", "Counting from the valence-band top, the study from r²SCAN's energies, in HSE06's gap of 6.6 eV, has (+4/+2) unsettled at 0.21 eV; (+2/−1) unsettled at 1.19 eV; (−1/−2) at 2.90 eV. That study's energy at a charge of −1 isn't plain r²SCAN's, whose self-interaction tends to spread a carrier. The trapped hole's energy is taken from its orbital, as calculated in the same structure without that carrier. Not all of that study's levels are settled.", "At a charge of −2, it has 1 O at 2.03 Å and 3 N at 2.15 to 2.23 Å, where Si had 1 O at 1.61 Å and 3 N at 1.72 Å, and lies 0.4 Å off the site, and one O atom has moved 0.9 Å away from the defect's site. At a charge of −1, with one unpaired electron and 77% of the atoms' spin on one N, it has 1 O at 2.03 Å and 2 N at 2.18 to 2.22 Å, where Si had 1 O at 1.61 Å and 3 N at 1.72 Å (of which 1 N is now 2.60 Å away), and lies 0.9 Å off the site, and one O atom has moved 0.9 Å away from the defect's site. At a charge of 0, with two unpaired electrons and 75% of the atoms' spin on two N, it has 1 O at 2.06 Å and 2 N at 2.27 to 2.48 Å, where Si had 1 O at 1.61 Å and 3 N at 1.72 Å (of which 2 N are now 2.60 to 3.76 Å away), and lies 2.0 Å off the site. At a charge of +1, with three unpaired electrons and 78% of the atoms' spin on three N, it has 2 O at 2.09 to 2.34 Å and 2 N at 2.37 to 2.53 Å, where Si had 1 O at 1.61 Å and 3 N at 1.72 Å (of which 2 N are now 3.58 to 4.17 Å away), and lies 2.6 Å off the site. At a charge of +2, it has 2 O at 2.08 to 2.43 Å and 2 N at 2.54 Å, where Si had 1 O at 1.61 Å and 3 N at 1.72 Å (of which 3 N are now 3.12 to 3.79 Å away), and lies 3.0 Å off the site, and one N atom has moved 1.8 Å off its site, and two N have formed a bond of 1.29 Å.", "The defect's own relaxation in DD-RSH-CAM gained 0.21 eV at +4, 0.14 eV at +2, 0.69 eV at +1, 0.35 eV at 0, 0.06 eV at −1 and 0.07 eV at −2. With self-interaction taken out, the study in r²SCAN traps a hole 2.90 eV from the valence-band top, at a charge of −1. Methods can differ by half an eV or more on such a carrier, even on one structure.", "At a charge of −1 the defect can capture an electron from the conduction-band bottom, which frees 4.73 eV. The atoms then move, by 4.5 amu^½ Å in mass-weighted distance, and give 1.77 eV to phonons, so the emission peaks at 2.96 eV. That relaxation includes its change of +0.37 eV from the first supercell to the larger one in r²SCAN. Of the first supercell's 1.40 eV, 0.31 eV is the correction for the cell's size, mostly for the ions' polarisation beyond it. The motion and its forces are only those within the cell. By the forces that set off that motion, the phonons' mean energy is 89 meV. That makes the band 0.93 eV wide at half its height in the cold, and 0.97 eV at 300 K. The two states' parabolas cross 1.2 eV up, which is the classical barrier to capture without light. Any error in DD-RSH-CAM's gap passes into these energies. Stiff modes rule the phonons' mean energy, and far softer ones the atoms' motion, so that Huang–Rhys factor can't be trusted. This hybrid's light, as it's calculated here, wasn't checked against measurement.", "These further numbers aren't settled. A state at a charge of +3 isn't counted, since a carrier is held only weakly or loosely, and a distortion that wasn't calculated might trap it. If it is counted, then by DD-RSH-CAM's own states, at +4, +3, +2, +1, 0, −1 and −2, the metastable (+4/+3) lies 1.64 eV above the valence-band top, and the uncounted state at a charge of +3 misses being stable by 0.43 eV.", "In our tests on oxides of Zn, Cd or main-group metals, DD-RSH-CAM's gap was usually wider than the measured one, in nine of them by 0.7 eV on average. So this gap may be too wide, and levels may lie nearer one edge or both than is given.", "The search can miss holes that are trapped on separate anions, and the hybrid was given a further start for them only where its notes say so, on one choice of atoms. So a state with several holes may lie lower than any here, by some tenths of an eV or more, which would move or add levels on the valence band's side.", "A further hole began with its spin parallel to the others. ", "At a charge of 0, +1 and +2 it has moved so far that it is really an interstitial beside a vacancy.", "This Ca has no valence electron left to give once the defect's charge is −2, so at +2 the further holes are on the host's atoms."]}, "run_times": ["HSE06 single point, with a search for lower states, in our DFT code, 2 runs (80 atoms): 99 to 199 s each on 8 vCPUs (AMD EPYC, Intel Xeon).", "HSE06 relaxation, with a search for lower states, in our DFT code, 9 runs (80 atoms): 94 to 2,597 s each on 8 vCPUs (AMD EPYC, Intel Xeon).", "HSE06 band edges of the host in our DFT code (10 atoms): 11 s on 16 vCPUs (AMD EPYC).", "HSE06 relaxation of the host's own cell in our DFT code (10 atoms): 100 s on 8 vCPUs (Intel Xeon).", "HSE06 band edges of the host in our DFT code (10 atoms): 27 s on 8 vCPUs (Intel Xeon).", "DD-RSH-CAM single point, with a search for lower states, in our DFT code, 2 runs (80 atoms): 254 to 303 s each on 8 vCPUs (AMD EPYC, Intel Xeon).", "DD-RSH-CAM relaxation, with a search for lower states, in our DFT code, 10 runs (80 atoms): 207 to 2,966 s each on 8 vCPUs (AMD EPYC, Intel Xeon).", "DD-RSH-CAM band edges of the host in our DFT code (10 atoms): 16 s on 16 vCPUs (AMD EPYC).", "DD-RSH-CAM relaxation of the host's own cell in our DFT code (10 atoms): 52 s on 8 vCPUs (AMD EPYC).", "DD-RSH-CAM band edges of the host in our DFT code (10 atoms): 79 s on 8 vCPUs (Intel Xeon).", "HSE06 single point of a reference in our DFT code, 2 runs (1 to 2 atoms): 11 to 13 s each on 8 vCPUs (AMD EPYC).", "r²SCAN single point, with a search for lower states, in our DFT code, 5 runs (80 atoms): 35 to 67 s each on 8 vCPUs (AMD EPYC, Intel Xeon).", "r²SCAN single point of a reference in our DFT code, 2 runs (1 to 2 atoms): 3 s each on 8 vCPUs (AMD EPYC)."]}